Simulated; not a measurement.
{"formula": "Al2SbAs", "space_group": "P-4m2", "property": "a dopant's or impurity's charge states, levels and formation energy", "of": {"defect": "V on Al's site"}, "series": ["Guests on Al's site in Al2SbAs (P-4m2)", "V on Al's site in different crystals"], "results": {"r²SCAN+rVV10": {"method": {"name": "r²SCAN+rVV10 supercell at one k-point, searched from several starting structures in PBEsol, corrected for its size, and set against HSE06's band edges, with the energies of the states that are stable or nearly so from a larger supercell of 96 atoms at four k-points", "program": "VASP 6.6.1 for the supercells and the alignment of the band edges, and our DFT code for the host's permittivities, gap in HSE06 and competing phases, with our own scripts for the search, the relaxations and the size correction", "known_error": "As it's run here, against 45 measured levels of 3d metals on a site (19 in Si or Ge), this method was 0.21 eV off on average, or 17% of the gap (101% at worst), and mostly too high, where guessing mid-gap is 24% off. Any that it didn't find in the gap (8) count as at its edge. That missed our pass mark, since it often mistook the change from one guest to another. As it's run here, 30 levels of 3d metals were 0.19 eV from measured ones on average, or 22% of their mean depth, and mostly too high. Any that it didn't find in the gap (1) count as at its edge. The tests of the method as it's run here weren't blind: the calculation, and our rules for which values count, were refined after results on those cases had been seen, though nothing was fitted to them. With earlier builds and no larger supercell, a blind test passed our mark on 28 levels of Ti to Cu, nearly all in tetrahedral semiconductors, whose depths were 0.18 eV from measured ones on average (21% of the mean depth), though both in gaps of over 3.5 eV were 0.8 eV too high. Formation energies were checked only for 8 interstitial 3d metals in Si, and were 0.43 eV (16%) from measured ones on average, and mostly too low.", "formation_energies": "They are VASP's, all lowered by 0.01 eV, which is our DFT code's difference from it on single points at a charge of 0, each with its own elements. That is because VASP's PAW files here are lighter."}, "values": {"host_band_gap_in_HSE06_eV": 1.33, "stable_charges": [0, -1], "transition_levels": [{"charges": "0/-1", "above_valence_band_eV": 1.19, "below_conduction_band_eV": 0.14}], "formation_energy_with_fermi_level_at_valence_band_top_eV": {"+2": 1.96, "0": 1.3, "-1": 2.48, "-2": 4.58}, "formation_energy_with_fermi_level_in_mid_gap_eV": 1.3, "growth_for_these_energies": {"favours_the_defect": "most", "chemical_potentials_from_elements_at_0_K_eV": {"V": -0.44, "Al": -0.3}, "in_equilibrium_with": ["the phases into which the crystal would decompose, in its place", "solid AlAs from the Materials Project", "solid VAs from the Materials Project"]}, "unpaired_electrons": {"0": 2, "-1": 3}}, "bader_charges": {"method": "Bader's partition of r²SCAN+rVV10's density in our DFT code, on VASP's structures and spins, in units of e. They are usually much smaller than formal charges.", "by_the_cell's_charge": {"0": {"guest": 1.14, "atom_that_it_replaces": 1.99, "nearest_neighbours": [{"element": "Sb", "count": 2, "mean_charge": -1.65, "in_the_perfect_crystal": -1.91}, {"element": "As", "count": 2, "mean_charge": -1.88, "in_the_perfect_crystal": -2.06}]}, "−1": {"guest": 1.02, "atom_that_it_replaces": 1.99, "nearest_neighbours": [{"element": "Sb", "count": 2, "mean_charge": -1.74, "in_the_perfect_crystal": -1.91}, {"element": "As", "count": 2, "mean_charge": -1.98, "in_the_perfect_crystal": -2.06}]}}}, "second_code": {"method": "Our DFT code repeated the stable states in r²SCAN+rVV10 as single points on VASP's structures and spins, with its own PAW files and its own energies of the elements. It then searched each for a lower electronic state, with the spin free and the atoms held. The structures, the band edges, any change in a larger supercell and any hydrogen-like estimate are taken from the first calculation, so those aren't checked.", "levels_above_valence_band": {"(0/−1)": {"VASP_eV": 1.19, "dft_eV": 1.2, "difference_as_percent_of_the_gap": 0.4}}, "formation_energy_from_the_elements_in_mid_gap": {"VASP_eV": 1.17, "dft_eV": 1.16, "difference_as_percent": -1.0}, "search_by_charge": {"0": "It found no state more than 0.05 eV lower.", "−1": "It found no state more than 0.05 eV lower."}}}, "HSE06": {"method": {"name": "HSE06 supercell at one k-point, with the atoms relaxed from where r²SCAN+rVV10 left them after a search in PBEsol, and corrected for its size, with r²SCAN+rVV10's changes of energy in a larger supercell of 96 atoms at four k-points", "program": "Our DFT code, after the semilocal runs in VASP 6.6.1, with our own scripts for the search, the relaxations and the size correction", "known_error": "As it's run here, against 45 measured levels of 3d metals on a site (19 in Si or Ge), this method was 0.18 eV off on average, or 16% of the gap (101% at worst), where guessing mid-gap is 24% off. Any that it didn't find in the gap (7) count as at its edge. That missed our pass mark, since it often mistook the change from one guest to another. As it's run here, 30 levels of 3d metals were 0.18 eV from measured ones on average, or 21% of their mean depth. Any that it didn't find in the gap (5) count as at its edge. The tests of the method as it's run here weren't blind: the calculation, and our rules for which values count, were refined after results on those cases had been seen, though nothing was fitted to them."}, "values": {"host_band_gap_eV": 1.34, "stable_charges": [0, -1], "transition_levels": [{"charges": "0/-1", "above_valence_band_eV": 0.98, "below_conduction_band_eV": 0.36}], "capture_of_a_carrier": {"check_of_the_relaxation_energy": {"method": "r²SCAN+rVV10 in VASP, on its own structures, corrected for each cell's size", "in_the_first_supercell_at_one_k_point_eV": 0.17, "in_96_atoms_with_four_k_points_eV": 0.16}, "charge_before": -1, "captures": "hole", "zero_phonon_line_eV": 0.98, "relaxation_energy_eV": 0.2, "mean_phonon_energy_meV": 27, "huang_rhys_factor": 7.2, "classical_barrier_to_nonradiative_capture_eV": 0.78, "emission_peak_if_radiative_eV": 0.78, "emission_width_at_300_K_eV": 0.25}}}, "DD-RSH-CAM": {"method": {"name": "DD-RSH-CAM supercell at one k-point, with the atoms relaxed from where r²SCAN+rVV10 left them after a search in PBEsol, and corrected for its size, with r²SCAN+rVV10's changes of energy in a larger supercell of 96 atoms at four k-points", "program": "Our DFT code, after the semilocal runs in VASP 6.6.1, with our own scripts for the search, the relaxations and the size correction", "known_error": "As it's run here, against 42 measured levels of 3d metals on a site (19 in Si or Ge), this method was 0.23 eV off on average, or 19% of the gap (89% at worst), where guessing mid-gap is 24% off. Any that it didn't find in the gap (7) count as at its edge. That missed our pass mark, since it often mistook the change from one guest to another. It gave no value for 3 more. As it's run here, 27 levels of 3d metals were 0.44 eV from measured ones on average, or 51% of their mean depth. We count that as a miss. Any that it didn't find in the gap (7) count as at its edge. It gave no value for 3 more, which may be the harder ones. The tests of the method as it's run here weren't blind: the calculation, and our rules for which values count, were refined after results on those cases had been seen, though nothing was fitted to them."}, "values": {"host_band_gap_eV": 1.42, "stable_charges": [0, -1], "transition_levels": [{"charges": "0/-1", "above_valence_band_eV": 0.79, "below_conduction_band_eV": 0.63}], "capture_of_a_carrier": {"check_of_the_relaxation_energy": {"method": "r²SCAN+rVV10 in VASP, on its own structures, corrected for each cell's size", "in_the_first_supercell_at_one_k_point_eV": 0.17, "in_96_atoms_with_four_k_points_eV": 0.16}, "charge_before": -1, "captures": "hole", "zero_phonon_line_eV": 0.79, "relaxation_energy_eV": 0.24, "mean_phonon_energy_meV": 26, "huang_rhys_factor": 9.0, "classical_barrier_to_nonradiative_capture_eV": 0.32, "emission_peak_if_radiative_eV": 0.55, "emission_width_at_300_K_eV": 0.27}}}}, "formation_energy_from_the_elements_in_mid_gap": {"about": "The guest comes from its element at 0 K, and any atom that it replaces returns to its own, so no compound limits their chemical potentials. The Fermi level is in the middle of HSE06's gap, and each method has its own lowest charge there. The elements have r²SCAN's structures and magnetic orders in each method, but for weak moments and moves worth under 0.05 eV, and any change that r²SCAN found in a larger supercell is added in each. Unless it's noted otherwise, the r²SCAN and rev-vdW-DF2 values are VASP's, shifted by our DFT code's difference from it on single points in r²SCAN. The HSE06 value comes from the same code and supercells as its levels, with no dispersion forces. The rev-vdW-DF2 value comes from single points in VASP on r²SCAN's structures and spins, at each charge within 0.5 eV of the lowest in r²SCAN. HSE06's and rev-vdW-DF2's formation energies haven't been checked against measurements. HSE06's value rests on elemental V, and a hybrid is poorly suited to a metal with partly filled d bands.", "r²SCAN+rVV10": {"program": "VASP, shifted towards our DFT code", "charge": 0, "energy_eV": 1.16}, "HSE06": {"program": "our DFT code", "charge": 0, "energy_eV": 0.61, "by_charge_with_fermi_level_at_valence_band_top_eV": {"0": 0.61, "−1": 1.59}}, "rev-vdW-DF2": {"program": "VASP, shifted towards our DFT code", "charge": 0, "energy_eV": 1.66}, "agreement": {"on_the_sign": "they agree", "spread_eV": 1.05, "spread_as_percent_of_the_mean_size": 92}}, "explaining_quantities": {"about": "These are for the first supercell, and the charges that came out stable, except those whose energy is only an estimate. Each functional relaxes from the last one's structure, and stops once it's predicted to gain under 8 meV more (16 in r²SCAN, after its first step), so distances may be a few hundredths of an Å off its own minimum, or still the last one's. One k-point can split bonds that should be equal, by as much as 6% for a soft centre in a narrow gap, and so a splitting of that size doesn't show a real distortion. A guest's move off its site may be false too. Orbitals are Kohn–Sham ones at the supercell's one k-point, which misses the band edges, and count from that functional's own valence-band top with no correction for the cell's charge, so they aren't transition levels. The nearest atoms needn't all be bonded.", "host_band_edges_on_r²SCAN+rVV10's_structure_with_the_mean_potentials_aligned": {"r²SCAN+rVV10": {"valence_band_top_eV": 0.0, "conduction_band_bottom_eV": 1.02}, "HSE06": {"valence_band_top_eV": -0.25, "conduction_band_bottom_eV": 1.08}}, "host_static_permittivity_in_r²SCAN_principal_values": [11.1, 11.1, 11.2], "r²SCAN+rVV10": {"moments_and_shares": "within VASP's atomic spheres", "nearest_atoms_of_the_replaced_atom_Å": {"As": [2.49, 2.5], "Sb": [2.63, 2.63]}, "by_charge": {"0": {"nearest_atoms_Å": {"As": [2.5, 2.51], "Sb": [2.65, 2.65]}, "guest_off_its_site_Å": 0.09, "largest_move_of_a_host_atom_Å": 0.06, "the_cell's_moment_μB": 2, "moment_on_the_guest_μB": 2.05, "highest_filled_orbital": {"eV": -0.27, "percent_on_the_guest": 41}, "lowest_empty_orbital": {"eV": 0.96, "percent_on_the_guest": 76}}, "-1": {"nearest_atoms_Å": {"As": [2.52, 2.52], "Sb": [2.7, 2.7]}, "guest_off_its_site_Å": 0.26, "largest_move_of_a_host_atom_Å": 0.2, "the_cell's_moment_μB": 3, "moment_on_the_guest_μB": 2.49, "highest_filled_orbital": {"eV": 0.72, "percent_on_the_guest": 76}, "lowest_empty_orbital": {"eV": 1.49, "percent_on_the_guest": 36}}}}, "HSE06": {"moments_and_shares": "Hirshfeld's and Voronoi's, in our DFT code", "nearest_atoms_of_the_replaced_atom_Å": {"As": [2.5, 2.5], "Sb": [2.62, 2.62]}, "by_charge": {"0": {"nearest_atoms_Å": {"As": [2.51, 2.51], "Sb": [2.66, 2.66]}, "guest_off_its_site_Å": 0.1, "largest_move_of_a_host_atom_Å": 0.07, "the_cell's_moment_μB": 2, "moment_on_the_guest_μB": 2.16, "highest_filled_orbital": {"eV": -0.35, "percent_on_the_guest": 3}, "lowest_empty_orbital": {"eV": 1.5, "percent_on_the_guest": 51}}, "-1": {"nearest_atoms_Å": {"As": [2.54, 2.54], "Sb": [2.7, 2.7]}, "guest_off_its_site_Å": 0.27, "largest_move_of_a_host_atom_Å": 0.21, "the_cell's_moment_μB": 3, "moment_on_the_guest_μB": 2.71, "highest_filled_orbital": {"eV": 0.28, "percent_on_the_guest": 42}, "lowest_empty_orbital": {"eV": 1.86, "percent_on_the_guest": 8}}}}, "DD-RSH-CAM": {"moments_and_shares": "Hirshfeld's and Voronoi's, in our DFT code", "nearest_atoms_of_the_replaced_atom_Å": {"As": [2.5, 2.5], "Sb": [2.62, 2.62]}, "by_charge": {"0": {"nearest_atoms_Å": {"As": [2.53, 2.53], "Sb": [2.68, 2.68]}, "guest_off_its_site_Å": 0.09, "largest_move_of_a_host_atom_Å": 0.08, "the_cell's_moment_μB": 2, "moment_on_the_guest_μB": 2.22, "highest_filled_orbital": {"eV": -0.35, "percent_on_the_guest": 3}, "lowest_empty_orbital": {"eV": 1.72, "percent_on_the_guest": 32}}, "-1": {"nearest_atoms_Å": {"As": [2.57, 2.57], "Sb": [2.74, 2.74]}, "guest_off_its_site_Å": 0.28, "largest_move_of_a_host_atom_Å": 0.24, "the_cell's_moment_μB": 3, "moment_on_the_guest_μB": 2.78, "highest_filled_orbital": {"eV": -0.08, "percent_on_the_guest": 18}, "lowest_empty_orbital": {"eV": 1.94, "percent_on_the_guest": 5}}}}}, "structure": {"host": {"relaxed_in": "r²SCAN+rVV10", "relaxed_by": "our DFT code", "cell": {"a": 4.179, "c": 5.918}, "sites": [["Al", "2g", 0, 0.5, 0.2691], ["Sb", "1a", 0, 0, 0], ["As", "1c", 0.5, 0.5, 0.5]], "starting_structure": "an ordered model of a disordered alloy, made by putting other elements into a structure from the Materials Project or the Crystallography Open Database and relaxing it with the learned potential PET-OMat"}, "defect_in_r²SCAN+rVV10": {"supercell_vectors_Å": [[-4.179, -8.358, -5.918], [4.179, -8.358, 5.918], [-8.358, 4.179, 5.918]], "the_16_nearest_atoms_from_the_guest_by_charge_Å": {"0": [["As", -2.15, -0.01, 1.28], ["As", 2.15, 0.0, 1.29], ["Sb", 0.01, 2.06, -1.67], ["Sb", 0.01, -2.06, -1.67], ["Al", -2.11, 2.08, 2.63], ["Al", -2.11, -2.1, 2.63], ["Al", 2.11, 2.09, 2.65], ["Al", 2.11, -2.1, 2.65], ["Al", 0.0, 4.16, -0.07], ["Al", 0.01, -4.17, -0.07], ["Al", 4.21, 0.0, -0.09], ["Al", -4.22, 0.0, -0.1], ["Al", -2.09, 2.08, -3.28], ["Al", -2.09, -2.09, -3.28], ["Al", 2.1, 2.08, -3.29], ["Al", 2.1, -2.09, -3.29]], "-1": [["As", 2.26, 0.0, 1.12], ["As", -2.28, -0.01, 1.07], ["Sb", -0.04, -2.0, -1.81], ["Sb", -0.03, 2.0, -1.82], ["Al", 2.11, 2.07, 2.46], ["Al", 2.12, -2.08, 2.46], ["Al", -2.17, 2.06, 2.43], ["Al", -2.16, -2.07, 2.44], ["Al", -0.04, 4.12, -0.28], ["Al", 0.01, -4.13, -0.28], ["Al", 4.27, 0.01, -0.25], ["Al", -4.33, 0.0, -0.26], ["Al", 2.02, -2.08, -3.42], ["Al", 2.03, 2.08, -3.43], ["Sb", -0.03, 2.07, 4.01], ["Sb", -0.03, -2.08, 4.01]]}}}, "notes": {"on all the methods": ["Charges from +2 to −2 were calculated, in a supercell of 48 atoms whose images lie 11.1 Å apart. There, at one mean-value k-point, away from Γ, VASP relaxed 41 defect structures with PBEsol, and then, with r²SCAN+rVV10, the best at each charge that the defect held. A relaxation stops, often at its first step in the second functional, once it is predicted to gain under 4 meV more in the first or 8 meV in the second (16 after its first step), and that gain is counted. One that runs out of steps may have up to 50 meV left. The size correction (after Kumagai and Oba) uses a static permittivity of 11.1 to 11.2 by axis. Of the structures in PBEsol, 12 began from random distortions, at charges of +1, 0 and −1. Where PBEsol left other forms near the best there, the lowest few were relaxed in r²SCAN+rVV10 too. That stage found no clearly lower state that is counted.", "Only the nearest neighbours are listed, so longer bonds may be left out.", "Every value leaves out spin–orbit coupling, which in r²SCAN+rVV10 narrows the host's gap by 0.17 eV (17%).", "The host was relaxed with its symmetry kept. On a coarser k-mesh that both codes took, VASP's gap with the supercell's PAW files differs from our DFT code's in HSE06 by +0.025 eV (+1.9%), and in DD-RSH-CAM by +0.101 eV (+7.2%). The conduction-band bottom is set by our DFT code's gap, so depths below it from VASP's cells would change by as much against VASP's own.", "DD-RSH-CAM's share of exact exchange comes from the electronic permittivity in r²SCAN, and wasn't made self-consistent. Fitted to the screening in the random-phase approximation on r²SCAN's bands, its inverse range is 1.17 Å⁻¹.", "The search can still miss a lower structure. In 91 settled defects of a random sample, twelve further random starting structures at each charge that they held lowered the least energy at some Fermi level by over 0.1 eV in 11, in r²SCAN's first supercell. The median of those falls was 0.4 eV (17% of the gap), and the largest 1.9 eV. Counting unstable charges too, 27 of 424 states fell by over 0.1 eV. This record's values include no such further random structures.", "To scale any error here, 0.1 eV is 7.5% of this crystal's gap in HSE06. The tests and other runs of ours that the methods' notes cite mostly used earlier builds of the programs."], "on r²SCAN+rVV10": ["Aligned by the mean electrostatic potential, HSE06's valence-band top lies 0.25 eV below r²SCAN+rVV10's, and its conduction-band bottom 0.06 eV above r²SCAN+rVV10's, whose gap is 1.02 eV with the supercell's settings. Unless it is said below, a deep level stays put while those edges move, so its depth changes by that edge's shift.", "With r²SCAN+rVV10, VASP also relaxed the states that are stable or nearly so in a larger supercell, of 96 atoms whose images lie 14.5 Å apart, and corrected them likewise. That changed their energies by +0.04 eV at 0 and +0.05 eV at −1. In that cell they and the perfect crystal were last relaxed with four k-points in place of one, which by itself changed their energies by up to 0.04 eV. One more state was run in that cell, but at a charge of +1, a carrier that was held in the first cell didn't stay localised there by our test, which can be too strict, so its energy is less sure. The results include those changes, while the structures are the first cell's. Any other charge takes the change of the nearest one that was repeated. Counting from the valence-band top, the first cell alone gave (0/−1) at 1.18 eV.", "No positive state was found to be stable in the gap (though the crossing (+1/0) lies only 0.11 eV inside the valence band).", "At a charge of 0, with two unpaired electrons and 88% of the atoms' spin on one V, it has 2 As at 2.50 Å and 2 Sb at 2.65 Å, where Al had 2 As at 2.50 Å and 2 Sb at 2.63 Å. At a charge of −1, with three unpaired electrons and 91% of the atoms' spin on one V, it has 2 As at 2.52 Å and 2 Sb at 2.70 Å, where Al had 2 As at 2.50 Å and 2 Sb at 2.63 Å, and lies 0.3 Å off the site.", "These energies put the crystal 37 meV per atom above its competing phases of other formulas, so it is taken as level with them, which narrows the chemical potentials' range or fixes them.", "Where V has a partly filled d or f shell, its levels are less sure, since r²SCAN misplaces such a shell.", "At a charge of −2, where it isn't stable, the last carriers may be the band's own, which only so small a cell holds near the defect.", "The chemical potentials rest on energies at 0 K in r²SCAN+rVV10, by our DFT code, of the elements, the host and any competing phases, each relaxed within its symmetry and searched for lower magnetic states in small cells. Those phases were picked from lists of known and predicted crystals by earlier calculations and learned potentials' estimates, so one may have been missed. Unmeasured cells that seem to be only the host with a little of the guest weren't counted.", "The formation energy depends only on the difference between the two chemical potentials, and other pairs may give the same."], "on HSE06": ["Our DFT code then relaxed the perfect cell and five of the defect's structures in HSE06, on the same lattice but without dispersion forces. The perfect cell's atoms moved by up to 0.01 Å, which gained 0.01 eV, and the defect's structures were given the same moves beforehand. The valence-band top and the gap of 1.34 eV are HSE06's by our DFT code for the crystal's own cell, whose atoms were relaxed likewise, but on a k-mesh and with its symmetry kept. That widened the gap by 0.01 eV.", "At each structure's end our DFT code searched for a lower electronic state, with the net spin free. The atoms were held in that search, so it can miss a state that is lower only once they have moved. At a charge of +2 it found a state 0.17 eV lower, with a net moment of 2.0 μB, which isn't counted, since a carrier is in a band or a wide orbital there, which gains too much by exchange with itself in so small a cell.", "With r²SCAN+rVV10, VASP also relaxed the states that are stable or nearly so in a larger supercell, of 96 atoms whose images lie 14.5 Å apart, and corrected them likewise. That changed their energies by +0.04 eV at 0 and +0.05 eV at −1. In that cell they and the perfect crystal were last relaxed with four k-points in place of one, which by itself changed their energies by up to 0.04 eV. One more state was run in that cell, but at a charge of +1, a carrier that was held in the first cell didn't stay localised there by our test, which can be too strict, so its energy is less sure. HSE06 wasn't run in that cell, and its energies at those charges are given the same changes. Any other charge takes the change of the nearest one that was repeated.", "As the Fermi level rises through the gap, the defect's charge goes from 0 to −1. (0/−1) lies 0.98 eV above the valence-band top and 0.36 eV below the conduction-band bottom. No positive state was found to be stable in the gap (though the crossing (+1/0) lies only 0.48 eV inside the valence band).", "Counting from the valence-band top, the study from r²SCAN+rVV10's energies, in HSE06's gap of 1.33 eV on r²SCAN's structure, has (0/−1) at 1.19 eV.", "At a charge of 0, with two unpaired electrons and 91% of the atoms' spin on one V, it has 2 As at 2.51 Å and 2 Sb at 2.66 Å, where Al had 2 As at 2.50 Å and 2 Sb at 2.62 Å. At a charge of −1, with three unpaired electrons and 90% of the atoms' spin on one V, it has 2 As at 2.54 Å and 2 Sb at 2.70 Å, where Al had 2 As at 2.50 Å and 2 Sb at 2.62 Å, and lies 0.3 Å off the site.", "The defect's own relaxation in HSE06 gained 0.01 eV at +2, 0.02 eV at +1, 0.01 eV at 0, 0.01 eV at −1 and 0.01 eV at −2.", "At a charge of −1 the defect can capture a hole from the valence-band top, which frees 0.98 eV. The atoms then move, by 2.8 amu^½ Å in mass-weighted distance, and give 0.20 eV to phonons, so the emission peaks at 0.78 eV. Of that relaxation, 0.03 eV is the correction for the cell's size, mostly for the ions' polarisation beyond it. The motion and its forces are only those within the cell. By the forces that set off that motion, the phonons' mean energy is 27 meV, and so the Huang–Rhys factor is 7.2. That makes the band 0.17 eV wide at half its height in the cold, and 0.25 eV at 300 K. The two states' parabolas cross 0.78 eV up, which is the classical barrier to capture without light. Any error in HSE06's gap passes into these energies. Stiff modes rule the phonons' mean energy, so the Huang–Rhys factor is a lower bound. This isn't the light of a transition within V's own d or f shells, which wasn't calculated. This hybrid's light, as it's calculated here, wasn't checked against measurement.", "Where V has a partly filled d or f shell, its levels are less sure, since its starting structures and spins come from semilocal functionals, and a hybrid too can misplace such a shell."], "on DD-RSH-CAM": ["Our DFT code then relaxed the perfect cell and five of the defect's structures in DD-RSH-CAM, on the same lattice but without dispersion forces. The perfect cell's atoms moved by up to 0.01 Å, which gained 0.00 eV, and the defect's structures were given the same moves beforehand. The valence-band top and the gap of 1.42 eV are DD-RSH-CAM's by our DFT code for the crystal's own cell, whose atoms were relaxed likewise, but on a k-mesh and with its symmetry kept. That widened the gap by 0.01 eV. DD-RSH-CAM's share of exact exchange falls from 100% at short range to 11% at long range, which is the inverse of the crystal's electronic permittivity, and is half way between at 0.4 Å.", "At each structure's end our DFT code searched for a lower electronic state, with the net spin free. The atoms were held in that search, so it can miss a state that is lower only once they have moved. At a charge of +2 it found a state 0.92 eV lower, with a net moment of 2.0 μB, which isn't counted, since a carrier is in a band or a wide orbital there, which gains too much by exchange with itself in so small a cell.", "With r²SCAN+rVV10, VASP also relaxed the states that are stable or nearly so in a larger supercell, of 96 atoms whose images lie 14.5 Å apart, and corrected them likewise. That changed their energies by +0.04 eV at 0 and +0.05 eV at −1. In that cell they and the perfect crystal were last relaxed with four k-points in place of one, which by itself changed their energies by up to 0.04 eV. One more state was run in that cell, but at a charge of +1, a carrier that was held in the first cell didn't stay localised there by our test, which can be too strict, so its energy is less sure. DD-RSH-CAM wasn't run in that cell, and its energies at those charges are given the same changes. Any other charge takes the change of the nearest one that was repeated.", "As the Fermi level rises through the gap, the defect's charge goes from 0 to −1. (0/−1) lies 0.79 eV above the valence-band top and 0.63 eV below the conduction-band bottom. No positive state was found to be stable in the gap.", "Counting from the valence-band top, the study from r²SCAN+rVV10's energies, in HSE06's gap of 1.3 eV, has (0/−1) at 1.19 eV. That puts (0/−1) 0.14 eV below HSE06's conduction-band bottom.", "At a charge of 0, with two unpaired electrons and 90% of the atoms' spin on one V, it has 2 As at 2.53 Å and 2 Sb at 2.68 Å, where Al had 2 As at 2.50 Å and 2 Sb at 2.62 Å. At a charge of −1, with three unpaired electrons and 92% of the atoms' spin on one V, it has 2 As at 2.57 Å and 2 Sb at 2.74 Å, where Al had 2 As at 2.50 Å and 2 Sb at 2.62 Å, and lies 0.3 Å off the site.", "In DD-RSH-CAM some of the charge is in a band at a charge of +1 and −2, so those are left out.", "The defect's own relaxation in DD-RSH-CAM gained 0.02 eV at +2, 0.02 eV at 0 and 0.04 eV at −1.", "At a charge of −1 the defect can capture a hole from the valence-band top, which frees 0.79 eV. The atoms then move, by 3.1 amu^½ Å in mass-weighted distance, and give 0.24 eV to phonons, so the emission peaks at 0.55 eV. Of that relaxation, 0.03 eV is the correction for the cell's size, mostly for the ions' polarisation beyond it. The motion and its forces are only those within the cell. By the forces that set off that motion, the phonons' mean energy is 26 meV, and so the Huang–Rhys factor is 9.0. That makes the band 0.19 eV wide at half its height in the cold, and 0.27 eV at 300 K. The two states' parabolas cross 0.32 eV up, which is the classical barrier to capture without light. Any error in DD-RSH-CAM's gap passes into these energies. Stiff modes rule the phonons' mean energy, so the Huang–Rhys factor is a lower bound. This isn't the light of a transition within V's own d or f shells, which wasn't calculated. This hybrid's light, as it's calculated here, wasn't checked against measurement.", "Where V has a partly filled d or f shell, its levels are less sure, since its starting structures and spins come from semilocal functionals, and a hybrid too can misplace such a shell."]}, "run_times": ["HSE06 single point, with a search for lower states, in our DFT code, 2 runs (48 atoms): 197 to 276 s each on 8 vCPUs (AMD EPYC, Intel Xeon).", "HSE06 relaxation, with a search for lower states, in our DFT code, 6 runs (48 atoms): 181 to 1,555 s each on 8 vCPUs (AMD EPYC, Intel Xeon).", "HSE06 band edges of the host in our DFT code, 2 runs (4 atoms): 6 s each on 16 vCPUs (AMD EPYC).", "HSE06 relaxation of the host's own cell in our DFT code (4 atoms): 9 s on 8 vCPUs (AMD EPYC).", "DD-RSH-CAM single point, with a search for lower states, in our DFT code, 2 runs (48 atoms): 254 to 328 s each on 8 vCPUs (AMD EPYC, Intel Xeon).", "DD-RSH-CAM relaxation, with a search for lower states, in our DFT code, 6 runs (48 atoms): 280 to 1,686 s each on 8 vCPUs (Intel Xeon).", "DD-RSH-CAM band edges of the host in our DFT code, 2 runs (4 atoms): 7 s each on 16 vCPUs (AMD EPYC).", "DD-RSH-CAM relaxation of the host's own cell in our DFT code (4 atoms): 16 s on 8 vCPUs (Intel Xeon).", "HSE06 single point of a reference in our DFT code, 2 runs (1 atoms): 7 to 14 s each on 8 vCPUs (AMD EPYC).", "r²SCAN+rVV10 single point, with a search for lower states, in our DFT code, 3 runs (48 atoms): 30 to 83 s each on 8 vCPUs (AMD EPYC, Intel Xeon).", "r²SCAN+rVV10 single point of a reference in our DFT code, 2 runs (1 atoms): 3 to 4 s each on 8 vCPUs (AMD EPYC)."]}